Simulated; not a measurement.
{"formula": "IrPtGa4", "space_group": "I4_1/amd", "property": "Mössbauer parameters", "of": {"nucleus": "193Ir"}, "method": {"name": "r²SCAN", "program": "dft", "known_error": "In our tests its isomer shifts missed 7 measured ones by 0.12 mm/s on average, of a range of 2.5, but none was in an alloy."}, "notes": ["The parameters are for atoms at rest. They are calculated with harder PAW data than usual. Velocities are for the γ ray of 73 keV.", "The isomer shift is against Ir metal, from the density at the nucleus by a straight line that is fitted to the measured shifts of 7 sites. So few sites make the known error itself unsure, and five of them are complex ions, which we calculated in salts of our own choice. We have compared this nucleus's splitting with measurement in only one oxide, where they agreed.", "Spin–orbit coupling is left out, which can move the gradients at and beside Ir and Pt. In our tests it moved some heavy elements' by next to nothing, and Bi's in Bi₂Se₃ by over half."], "caution": "Some of these results are doubtful; see the notes after them.", "values": {"sites": {"Ir": {"isomer_shift_mm_per_s": 0.88, "quadrupole_splitting_mm_per_s": null}}}, "structure": {"origin_choice": 2, "cell": {"a": 5.909, "c": 11.828}, "sites": [["Ir", "4a", 0, 0.75, 0.125], ["Pt", "4b", 0, 0.25, 0.375], ["Ga", "16f", 0.2431, 0, 0]], "relaxed_in": "r²SCAN", "starting_structure": "a calculated one from the Alexandria database"}, "ground_state": {"method": "r²SCAN", "program": "dft", "energy_above_hull_meV_per_atom": 35, "magnetic_order": "none"}, "notes_on_the_results": {"notes": ["At Ir the quadrupole splitting comes out as 0.09 mm/s in size. That isn't given as a value, since a coarser mesh of k-points changes it by 0.14 mm/s.", "The remaining notes are on the crystal's structure and ground state.", "The crystal's relaxation began in space group Fddd with 12 atoms in the primitive cell, and ended within 0.03 Å of the higher symmetry of space group I4_1/amd."]}, "run_times": {"this_property": ["r²SCAN single point with electric field gradients (12 atoms, 972 k-points, 800 eV cutoff): 71 s on 16 vCPUs (AMD EPYC).", "r²SCAN single point with electric field gradients (12 atoms, 432 k-points, 800 eV cutoff): 2.4 min on 4 vCPUs (AMD EPYC).", "Together these used 29 vCPU-minutes."]}}